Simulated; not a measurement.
{"formula": "Pd15AuIn4", "space_group": "P4/mmm", "property": "optical response and colour of a metal", "method": {"name": "r²SCAN", "program": "dft", "known_error": "In our tests on 21 metals, its reflectance near 633 nm missed the measured one by 4 percentage points in the median, but by 19 to 28 in copper, TiN and AuAl₂, and in an earlier test by 38 in VN."}, "notes": ["The spectrum is that of independent particles, without local fields or spin–orbit coupling. The free electrons' damping isn't calculated, but taken as 0.1 eV. The transitions between bands are smeared by 0.1 eV, and their lifetimes, which would smooth peaks and dips, are left out.", "A reflectance is a flat surface's at normal incidence, and the colour is that of its mirror reflection in daylight. They and ε are means over polarisations. The film is free-standing and has that mean ε, and the sunlight is AM1.5G. The sphere is far smaller than the wavelength, and a value for a range is a mean over photon energy. The dip is the lowest clear local minimum from 390 to 750 nm, and its place is only rough.", "The lowest plasmon is taken as the first energy at which ε₁ rises through zero with an ε₂ under 2, or under 5 if that zero is sharp."], "values": {"unscreened_plasma_energy_of_free_electrons_eV": 4.25, "least_unscreened_plasma_energy_over_polarisations_eV": 3.82, "polarisation_of_plasmon_and_onset": "across c", "lowest_plasmon_eV": null, "interband_onset_eV": null, "reflectance_percent": {"450 nm": 56, "550 nm": 64, "633 nm": 60, "650 nm": 61}, "permittivity_at_633_nm": {"ε1": -5.9, "ε2": 21}, "dip_in_reflectance": {"wavelength_nm": 630, "reflectance_percent": 60}, "interband_ε2": {"0.5 eV": 115, "0.75 eV": 68, "1 eV": 34, "1.25 eV": 25, "1.5 eV": 22, "2 eV": 21, "3 eV": 9.8, "5 eV": 5.6}, "plasmonic_quality_−ε1/ε2_at_633_nm": 0.28, "colour_CIELAB": {"L*": 83, "a*": -4, "b*": 5, "C*": 7}, "sunlight_absorbed_by_an_opaque_piece_percent": 34, "daylight_through_a_10_nm_film_percent": 23, "width_of_hyperbolic_range_eV": 0.0, "absorption_of_a_small_sphere_in_water_um2_per_um3": {"400 to 700 nm": 19, "700 to 1350 nm": 5.0}, "mean_interband_ε2_from_800_to_2500_nm": 48}, "structure": {"cell": {"a": 4, "c": 19.853}, "sites": [["Pd", "1a", 0, 0, 0], ["Pd", "2e", 0, 0.5, 0.5], ["Pd", "2g", 0, 0, 0.1977], ["Pd", "2g", 0, 0, 0.3989], ["Pd", "4i", 0, 0.5, 0.099], ["Pd", "4i", 0, 0.5, 0.2984], ["Au", "1c", 0.5, 0.5, 0], ["In", "2h", 0.5, 0.5, 0.1987], ["In", "2h", 0.5, 0.5, 0.3996]], "relaxed_in": "r²SCAN", "starting_structure": "a calculated one from the Alexandria database"}, "ground_state": {"method": "r²SCAN", "program": "dft", "energy_above_hull_meV_per_atom": 23, "magnetic_order": "none"}, "notes_on_the_results": {"notes": ["The free electrons' plasma energy is 4.25 eV (4.4 across c and 3.8 along c). The plasmon is given for light polarised across c, where the crystal conducts best. That polarisation's ε₁ first rises through zero at 6.51 eV, but with an ε₂ of 3.5 that is too damped to count as a plasmon. With such a loss a zero counts only if its width is under a fifth of its energy, and this one's width is 5.87 eV. That polarisation has no plasmon up to 24 eV.", "For light polarised across c, the ε₂ of the transitions between bands is already over 1 at 0.3 eV, the lowest energy that is looked at, so no onset is given.", "At 633 nm, depending on the polarisation, it reflects 61% across c and 59% along c, a contrast of 3 points by the unrounded values.", "The absorption of a small sphere of it in water has no strong, clear peak between 0.5 and 5 eV, but rises to 88 μm² per μm³ by 5 eV. The sphere's plasmon needs ε₁ near −3.5 and a small ε₂.", "From 6.52 eV to 6.72 eV, ε₁ is negative for one polarisation and positive for another, and that is the widest of several such stretches. But to count as hyperbolic it has to be larger in size than ε₂ in both, and no such range is 0.05 eV wide. Within that stretch it comes nearest at 6.60 eV, where ε is 0.06 + 3.6i across c and −0.14 + 3.5i along c."]}, "run_times": {"this_property": ["r²SCAN single point with independent-particle optics (20 atoms, 256 k-points, 128-point k-mesh for the optics, 344 bands, k·p interpolation between the k-points): 2.9 min on 16 vCPUs (Intel Xeon)."]}}